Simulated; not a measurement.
{"formula": "K2NaCuCl5", "space_group": "Cmc2_1", "property": "Bader charges", "method": {"name": "r²SCAN+U+rVV10 (U = 3 eV on Cu), with Bader's analysis of the density", "program": "our DFT code", "known_error": "In our tests on over 100 crystals, our DFT code's and VASP's mean charges of an element differed by 0.01 e in the median, and by about 0.3 e at most, in perchlorates, where our DFT code's match a calculation with all the electrons."}, "notes": ["Sites are numbered by element in the order of the structure's list, and are given only where an element's atoms differ by 0.05 e or more.", "A Bader charge is not an oxidation state: in a salt it's usually smaller, and in an alloy it also counts how the atoms share the space.", "Our own script averages the atoms' charges, and gives any maximum of the density on a bond between two like atoms of a non-metal or metalloid to those atoms.", "The remaining notes are on the crystal's structure and ground state.", "In our tests on five chlorides and bromides, the gap in r²SCAN with a U was up to 1.5 eV too narrow.", "r²SCAN+U+rVV10 can choose the wrong magnetic order, or give one to a crystal that really has none."], "caution": "The crystal's structure or ground state is in some doubt; see the notes after the results.", "values": {"mean_charges_e": {"K": 0.85, "Na": 0.88, "Cu": 1.02, "Cl": -0.72}, "charges_of_unlike_sites_e": {"Cl1": -0.66, "Cl2": -0.85, "Cl3": -0.71, "Cl4": -0.7, "Cl5": -0.68}, "mean_basin_volumes_Å3": {"K": 20.3, "Na": 9.4, "Cu": 12.0, "Cl": 31.8}}, "structure": {"cell": {"a": 4.079, "b": 16.657, "c": 12.996}, "sites": [["K", "4a", 0, 0.1005, 0], ["K", "4a", 0, 0.1549, 0.3802], ["Na", "4a", 0, 0.2067, 0.6667], ["Cu", "4a", 0, 0.4791, 0.2486], ["Cl", "4a", 0, 0.0437, 0.655], ["Cl", "4a", 0, 0.2764, 0.0321], ["Cl", "4a", 0, 0.344, 0.3061], ["Cl", "4a", 0, 0.3849, 0.6945], ["Cl", "4a", 0, 0.5202, 0.4172]], "relaxed_in": "r²SCAN+U+rVV10 (U = 3 eV on Cu)", "starting_structure": "a calculated one from the Alexandria database"}, "ground_state": {"method": "r²SCAN+U+rVV10", "program": "our DFT code", "energy_above_hull_meV_per_atom": 34, "magnetic_order": "antiferromagnetic"}, "notes_on_the_results": {"notes": ["The remaining notes are on the crystal's structure and ground state.", "The crystal's relaxation moved far from the starting structure."]}, "run_times": {"this_property": ["Our DFT code, r²SCAN+U+rVV10 single point with Bader charges (36 atoms, 72 k-points, spin-polarised): 3.2 min on 16 vCPUs (Intel Xeon)."]}}